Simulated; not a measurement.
{"formula": "NH4BPO4F", "space_group": "P2_13", "property": "vacancy", "of": {"defect": "F vacancy", "charge": 0}, "method": {"name": "r²SCAN supercell, relaxed in a fixed cell", "program": "dft", "known_error": "In 25 pure metals the vacancy's energy was 0.3 eV from the measured one on average and up to 1.1 eV off, and five vacancies other than O's in compounds with a gap were 0.2 to 1.1 eV too low; no alloy or metallic compound was checked, and of magnetic compounds only two oxides, whose O vacancies were 0.3 and 0.9 eV too high."}, "notes": ["It is in a supercell of 96 atoms that repeats every 10.8 Å.", "In the compound the chemical potential of F is at most its element's, and wherever it is lower, the vacancy costs less by as much.", "Only the neutral defect was calculated, though in a crystal with a gap a charged one may cost less.", "The remaining notes are on the crystal's structure and ground state.", "The gap in r²SCAN is typically 20 to 30% too narrow, by our tests."], "values": {"formation_energy_with_its_atom_put_in_its_element_eV": 6.45, "the_same_with_no_atom_moved_eV": 6.46, "element_as": "F₂ molecules", "change_of_net_moment_muB": 1.0}, "structure": {"cell": {"a": 7.619}, "sites": [["N", "4a", 0.1187, 0.1187, 0.1187], ["H", "4a", 0.1959, 0.1959, 0.1959], ["H", "12b", -0.0104, 0.151, 0.1424], ["B", "4a", 0.3828, 0.3828, 0.3828], ["P", "4a", 0.8524, 0.8524, 0.8524], ["O", "4a", 0.7391, 0.7391, 0.7391], ["O", "12b", 0.0475, 0.7949, 0.8643], ["F", "4a", 0.4888, 0.4888, 0.4888]], "relaxed_in": "r²SCAN", "starting_structure": "a measured one from the Crystallography Open Database"}, "ground_state": {"method": "r²SCAN", "program": "dft", "energy_above_hull_meV_per_atom": 0, "magnetic_order": "none"}, "notes_on_the_results": {"notes": ["Relaxing moves the nearest atom, B, by 0.04 Å outwards.", "The crystal's gap in r²SCAN is 6.62 eV, and the vacancy leaves 1.0 electrons in it, about 3.8 eV above the valence band. Its empty levels lie down to about 0.2 eV under the conduction band.", "A learned potential (PET-OMat) gave DFT its first guess. It also pushed the atoms around this vacancy to look for other minima, and the lowest that it reached in that way led DFT to the same energy as another starting structure."]}, "run_times": {"this_property": ["The learned potential PET-OMat, relaxations of a supercell with a vacancy (95 atoms, 1 defect position): 8.3 min on 16 vCPUs (AMD EPYC).", "r²SCAN relaxation in a fixed cell, 5 runs (2×2×2 k-mesh): from 14 s (96 atoms, 6 steps) to 45 s (95 atoms, spin-polarised, 6 steps) on 16 vCPUs (AMD EPYC), summing to 2.4 min.", "r²SCAN single point, 6 runs (95 atoms, spin-polarised): from 12 s to 26 s (both of those: 2×2×2 k-mesh) on 16 vCPUs (AMD EPYC), summing to 1.9 min.", "r²SCAN single point, 2 runs (48 atoms): 11 s (16 k-points) and 13 s (32 k-points) on 4 vCPUs (AMD EPYC).", "Together these used 3.4 vCPU-hours.", "Its runs, timed or not, include those on the perfect crystal, but not any shared ones behind its element's energy."]}}